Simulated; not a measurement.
{"formula": "Tl2CuPdF6", "space_group": "I4/mmm", "property": "electric field gradients and quadrupole couplings", "method": {"name": "r²SCAN+U (U = 3 eV on Cu)", "program": "dft", "known_error": "In our tests on 74 crystals, none a known magnet or with a U, 83 quadrupole couplings lay typically 10% from the measured ones, but small ones can be far off, and in four salts with nearly degenerate d orbitals Fe's Mössbauer splittings were mostly 1.6 to 3 times too large."}, "notes": ["The gradients are for atoms at rest. Vzz is the tensor's principal value of largest size. A coupling is the size of eQVzz/h, for the isotope's tabulated quadrupole moment Q (Stone, IAEA, INDC(NDS)-0833, 2021). A site's number counts its element's sites in the structure's order.", "Spin–orbit coupling is left out, which can move the gradients at and beside Tl. In our tests it moved some heavy elements' by next to nothing, and Bi's in Bi₂Se₃ by over half.", "We haven't compared a gradient at Tl with measurement, so the known error doesn't cover it.", "The gradients are those of the magnetic state, whose order, uneven filling of the orbitals or slight distortion can give a site a gradient or an asymmetry that the structure's symmetry forbids. Where it makes a site's atoms differ, the largest is given. An NQR line leaves out the hyperfine field of that order, which would split it.", "The remaining notes are on the crystal's structure and ground state.", "r²SCAN+U can choose the wrong magnetic order, or give one to a crystal that really has none.", "Where Cu is beyond divalent, the gap and the moments can be false: r²SCAN with a U gave both to LaCuO₃, whose films are paramagnetic metals (Wang et al., arXiv:2504.07369, 2025).", "With a U, an order of the d orbitals can distort a crystal far more than it really does."], "caution": "The crystal's structure or ground state is in some doubt; see the notes after the results.", "structure": {"cell": {"a": 5.818, "c": 8.831}, "sites": [["Tl", "4d", 0, 0.5, 0.25], ["Cu", "2a", 0, 0, 0], ["Pd", "2b", 0, 0, 0.5], ["F", "4e", 0, 0, 0.2569], ["F", "8h", 0.2346, 0.2346, 0]], "relaxed_in": "r²SCAN+U (U = 3 eV on Cu)", "starting_structure": "a calculated one from the Open Quantum Materials Database"}, "values": {"sites": {"Tl": {"Vzz_1e21_V_per_m2": 2.58, "asymmetry": 0.0}, "Cu": {"Vzz_1e21_V_per_m2": -23.0, "asymmetry": 0.0, "Vzz_axis": "along c", "isotope": "63Cu", "quadrupole_coupling_size_MHz": 123, "highest_NQR_line_MHz": 61.3}, "Pd": {"Vzz_1e21_V_per_m2": null}, "F1": {"Vzz_1e21_V_per_m2": 9.81, "asymmetry": 0.0}, "F2": {"Vzz_1e21_V_per_m2": 13.9, "asymmetry": 0.05}}}, "ground_state": {"method": "r²SCAN+U", "program": "dft", "energy_above_hull_meV_per_atom": 10, "magnetic_order": "antiferromagnetic"}, "notes_on_the_results": {"notes": ["In 10²¹ V/m², Vzz comes out as −6.5 (asymmetry 0.00) at Pd. That isn't given as a value, since it's what is left of large parts that cancel, on which our codes have disagreed.", "By Löwdin's projections, Cu's d orbitals hold 9.19 electrons, and dxy + dx²−y² − (dxz + dyz)/2 − dz² is −0.73, with z along the axis of Vzz. These counts move charge from anions to cations, so they compare only between sites with like neighbours, and to about 0.03 electron. A positive imbalance makes Vzz more positive, but uneven p orbitals, which aren't counted, often outweigh it.", "The remaining notes are on the crystal's structure and ground state.", "The crystal's relaxation began in space group Fm-3m with 10 atoms in the primitive cell, and didn't keep that symmetry.", "The electrons with a U may settle in several states, and this is the lowest that a search found in this cell.", "The crystal has moments on Pd, which has no U, and in our tests on such compounds the gap in r²SCAN+U was typically a third of HSE06's."]}, "run_times": {"this_property": ["r²SCAN+U single point with electric field gradients (20 atoms, 150 k-points, spin-polarised): 32 s on 16 vCPUs (Intel Xeon).", "r²SCAN+U single point (20 atoms, 150 k-points, spin-polarised): 18 s on 16 vCPUs (AMD EPYC).", "Together these used 13 vCPU-minutes."]}}